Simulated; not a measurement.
{"what": "The passage of one Al atom through monolayer h-BN with a single N vacancy.", "series": ["Metals through monolayer h-BN with a single N vacancy (the metal changes)", "Al through openings in monolayer h-BN (the opening changes)"], "method": "Plane-wave PAW DFT in our DFT code, with a smooth cutoff about 510 eV, Gaussian smearing of 0.01 eV, a dipole correction and a search for lower electronic states at each minimum and top. Structures, and every value that names no other method, are from r²SCAN+rVV10 on Γ alone, at its own lattice constant. The values of HSE06+rVV10, rev-vdW-DF2, RPBE are single points at those structures, and not their own minima or saddles. HSE06's rVV10 has our DFT code's own fitted damping. RPBE has no dispersion. The periodic cell is neutral, with one guest, and the sheet free-standing, with no substrate, metal film or field. Energies are static, with no zero-point or thermal terms, and with collinear spin and no spin–orbit coupling.", "search": "The learned potential PET-MAD-S 1.6 proposed the structures: it dropped the atom on up to ten spots of each face (or of one, where they're alike) and put it at 16 random places in the sheet, all within 2.3 Å of the defect's middle, and relaxed 9 ways through, of which 1 had its minima relaxed in DFT. The minima and tops given here were then relaxed in r²SCAN+rVV10, with every atom free and the cell fixed, the tops by a climbing elastic band. The atom was also dropped into the widest channel in r²SCAN+rVV10 itself. The path is the lowest over all those hops, which may be joined through copies by symmetry. Hops that looked far lower than the highest weren't climbed. No path was tried on which the atom stays behind in place of one of the sheet's, so a lower route may exist.", "lab_check": "The barriers are unchecked, as we found no measured one for a metal's passage through a known opening. Against related measurements, mostly on supported sheets or bulk crystals, r²SCAN+rVV10 missed two of our marks. Taking a top under the free atom's energy plus 0.3 eV as passable, it gave 4 of 5 reported outcomes (3 of them inferred with DFT's help), but not the only one that was blocked, Au at bilayer silica. For K on graphene it gave a binding 46% (0.46 eV) stronger, and a height just over 7% lower, than those on graphite, against marks of 25% and 7%. It met our marks on 6 bond lengths in graphene's holes (1.2% off on average; 4 are EXAFS fits of N-doped carbon powders) and on adatoms' sites and magnetism (5 of 6 right, but not Co's site).", "known_errors": "The search can miss a lower path or minimum. A second one, with other random starts and twice the effort, moved 5 of 58 random cases' barriers by over 0.1 eV: one down by 0.4 eV (53%), and four up by 8 to 14%. Another learned potential led DFT to a barrier over 0.1 eV lower in 2 of 27 (by 4 to 5%), and to such a deeper minimum in 1 of 28 (by 7% of its binding). Cells about twice as large moved 10 barriers by 0.05 eV on average (1.5% of their mean, but 45% of the smallest), and their binding energies by up to 7%, though the cases that depend most on the k-mesh weren't among them. In 4 cases VASP, on the same structures, differed by up to 0.02 eV in the barrier (at most 8%) and up to 0.13 eV in the binding energy (29% of that one).", "definitions": "A minimum counts if the guest has pulled none of the sheet's atoms from its place and lies within 3.1 Å of the defect's axis, or else only where no other was found. A landing is the lowest such one that an atom dropped from that side relaxed into, which can lie within the sheet, or at which the proposed paths stopped at over 0.5 Å from the middle on that side, if the way from there has the same top. A barrier is the path's top over that landing, so it leaves out the energy to get away again afterwards. The binding energy is the free atom's and the empty sheet's, less that of the deepest minimum that counts, which needn't lie on the path. A height is over the sheet's middle plane, as that lies about the atom. The solid metal is fcc Al.", "empty_sheet": {"cell": "B36N35", "unstrained_lattice_constant_A": 2.499, "faces_are_alike": false, "widest_straight_channel_radius_to_the_nuclei_A": 1.39, "buckling_A": 0.49, "cell_moment_muB": {"r²SCAN+rVV10": 1.0, "HSE06+rVV10": 1.0, "rev-vdW-DF2": 1.0, "RPBE": 1.0}, "highest_filled_and_lowest_empty_level_from_the_upper_vacuum_eV": {"r²SCAN+rVV10": [-3.67, -2.22], "HSE06+rVV10": [-3.92, -2.13]}, "about": "This is the lowest form that was found from starts near the plain cut. One whose atoms have hopped to other sites could be lower.", "largest_move_as_the_opening_relaxed_A": 0.35}, "free_atom_moment_muB": {"r²SCAN+rVV10": 1.0, "HSE06+rVV10": 1.0, "rev-vdW-DF2": 1.0, "RPBE": 1.0}, "energies": {"barrier_from_above_eV": {"r²SCAN+rVV10": 2.49, "HSE06+rVV10": 2.64, "rev-vdW-DF2": 2.64, "RPBE": 2.67}, "barrier_from_below_eV": {"r²SCAN+rVV10": 2.49, "HSE06+rVV10": 2.64, "rev-vdW-DF2": 2.64, "RPBE": 2.68}, "binding_energy_eV": {"r²SCAN+rVV10": 2.31, "HSE06+rVV10": 2.39, "rev-vdW-DF2": 2.28, "RPBE": 1.92}, "top_over_the_free_atom_eV": {"r²SCAN+rVV10": 0.18, "HSE06+rVV10": 0.25, "rev-vdW-DF2": 0.36, "RPBE": 0.76}, "deepest_minimum_over_the_solid_metal_eV": {"r²SCAN+rVV10": 1.42}, "top_over_the_solid_metal_eV": {"r²SCAN+rVV10": 3.92}, "deepest_minimum_over_an_adatom_on_the_perfect_sheet_eV": {"r²SCAN+rVV10": -2.01, "HSE06+rVV10": -2.06, "rev-vdW-DF2": -1.96, "RPBE": -1.96}, "top_over_an_adatom_on_the_perfect_sheet_eV": {"r²SCAN+rVV10": 0.48, "HSE06+rVV10": 0.57, "rev-vdW-DF2": 0.68, "RPBE": 0.72}}, "agreement": {"barrier_from_above": "The 4 functionals span 0.18 eV (7% of r²SCAN+rVV10's value), and agree on the sign.", "binding_energy": "The 4 functionals span 0.47 eV (20% of r²SCAN+rVV10's value), and agree on the sign.", "top_over_the_free_atom": "The 4 functionals span 0.58 eV (322% of r²SCAN+rVV10's value), and agree on the sign."}, "rates": {"about": "log₁₀ of the passages a second of an atom at the upper landing, by Arrhenius's law with an assumed, and not calculated, attempt frequency of 10¹³ per second. It leaves out getting away on the far side, and the atom's leaving by easier ways.", "at_100_C": {"r²SCAN+rVV10": -20.6, "HSE06+rVV10": -22.7, "rev-vdW-DF2": -22.7, "RPBE": -23.1, "spread_in_decades": 2.4}, "at_400_C": {"r²SCAN+rVV10": -5.6, "HSE06+rVV10": -6.8, "rev-vdW-DF2": -6.8, "RPBE": -7.0, "spread_in_decades": 1.3}}, "landing_from_above": {"height_A": 1.88, "nearest_neighbours_A": {"B": [2.12, 2.33, 2.33]}, "guest_hirshfeld_moment_muB": 0.0, "guest_bader_charge_e": 1.0, "largest_move_of_a_sheet_atom_A": 0.78, "cell_moment_muB": {"r²SCAN+rVV10": 0.0, "HSE06+rVV10": 0.0, "rev-vdW-DF2": 0.0, "RPBE": 0.0}, "highest_filled_and_lowest_empty_level_from_the_upper_vacuum_eV": {"r²SCAN+rVV10": [-4.36, -2.59], "HSE06+rVV10": [-4.72, -2.4]}}, "landing_from_below": {"height_A": -1.87, "nearest_neighbours_A": {"B": [2.12, 2.32, 2.32]}, "guest_hirshfeld_moment_muB": 0.0, "guest_bader_charge_e": 1.01, "largest_move_of_a_sheet_atom_A": 0.51, "cell_moment_muB": {"r²SCAN+rVV10": 0.0, "HSE06+rVV10": 0.0, "rev-vdW-DF2": 0.0, "RPBE": 0.0}, "highest_filled_and_lowest_empty_level_from_the_upper_vacuum_eV": {"r²SCAN+rVV10": [-4.24, -2.47], "HSE06+rVV10": [-4.62, -2.29]}}, "top_of_the_path": {"height_A": -0.44, "nearest_neighbours_A": {"N": [1.86], "B": [2.03, 2.15, 2.19]}, "guest_hirshfeld_moment_muB": 0.0, "guest_bader_charge_e": 2.22, "sheet_bonds_opened": ["B–N from 1.48 to 3.16 Å"], "largest_move_of_a_sheet_atom_A": 2.63, "cell_moment_muB": {"r²SCAN+rVV10": 0.0, "HSE06+rVV10": 0.0, "rev-vdW-DF2": 0.0, "RPBE": 0.0}, "highest_filled_and_lowest_empty_level_from_the_upper_vacuum_eV": {"r²SCAN+rVV10": [-3.89, -2.94], "HSE06+rVV10": [-4.3, -2.7]}, "energy_of_bending_the_sheet_alone_eV": 7.73}, "path": {"about": "From above to below, in r²SCAN+rVV10. Energies count from the landing from above, and the images' include the smearing's entropy.", "steps": [{"minimum_eV": 0.0, "height_A": 1.88, "nearest_neighbours_A": {"B": [2.12, 2.33, 2.33]}}, {"hop": "climbed", "top_eV": 2.46, "images_height_A": [1.88, 2.19, 2.22, 1.88, 1.08, 0.31, -0.5], "images_eV": [0.0, 0.29, 0.31, 0.96, 2.46, 2.42, 2.39], "images_cell_moment_muB": [0.0, 0.0, 0.0, 0.0, 0.0, 0.0, 0.0]}, {"minimum_eV": 2.39, "height_A": -0.5, "nearest_neighbours_A": {"N": [1.84, 2.04], "B": [2.1, 2.14, 2.24]}}, {"hop": "climbed", "top_eV": 2.49, "images_height_A": [-0.5, -0.44, -1.23, -1.91, -1.87], "images_eV": [2.39, 2.49, 2.21, 0.66, 0.0], "images_cell_moment_muB": [0.0, 0.0, 0.0, 0.0, 0.0]}, {"minimum_eV": 0.0, "height_A": -1.87, "nearest_neighbours_A": {"B": [2.12, 2.32, 2.32]}}], "crosses_this_far_from_the_axis_A": 0.9}, "structures": {"about": "Cartesian positions in Å, from r²SCAN+rVV10, of the guest and of 24 of the sheet's atoms about its way.", "cell": [[14.996, 0.0, 0.0], [-7.498, 12.987, 0.0], [0.0, 0.0, 14.0]], "empty": ["B -1.09 0.70 0.12", "B -2.47 2.87 -0.01", "N -1.21 2.15 -0.03", "B 1.24 -3.60 -0.13", "B 0.00 -1.43 -0.35", "N 1.23 -2.14 -0.17", "B 1.09 0.70 0.12", "N 2.39 0.00 0.14", "B 0.00 2.91 -0.05", "N 1.21 2.15 -0.03", "N 0.00 4.34 -0.08", "B 2.47 -1.44 0.01", "B 3.68 0.71 0.12", "B 2.47 2.87 -0.01", "N 3.72 2.15 0.07", "N -4.96 0.00 0.12", "N -3.73 -2.16 0.03", "B -3.68 0.71 0.12", "N -2.39 0.00 0.14", "N -3.72 2.15 0.07", "B -1.24 -3.60 -0.13", "N 0.00 -4.33 -0.15", "B -2.47 -1.44 0.00", "N -1.23 -2.14 -0.17"], "landing_from_above": ["Al -0.04 -0.02 2.09", "B -1.26 0.53 0.19", "B -2.45 2.81 0.16", "N -1.19 2.03 0.27", "B 1.21 -3.53 0.16", "B -0.17 -1.35 0.19", "N 1.16 -2.04 0.28", "B 1.43 0.82 0.82", "N 2.57 0.05 0.37", "B 0.05 2.84 0.28", "N 1.33 2.20 0.37", "N 0.01 4.29 0.13", "B 2.48 -1.38 0.28", "B 3.79 0.75 0.11", "B 2.54 2.91 0.11", "N 3.79 2.19 0.05", "N -5.01 -0.01 -0.23", "N -3.79 -2.19 -0.33", "B -3.75 0.70 -0.15", "N -2.52 -0.04 -0.19", "N -3.72 2.13 0.01", "B -1.27 -3.60 -0.15", "N -0.01 -4.29 0.01", "B -2.56 -1.48 -0.27", "N -1.30 -2.16 -0.19"], "landing_from_below": ["Al 0.00 0.02 -2.10", "B -1.08 0.83 -0.21", "B -2.48 2.90 0.13", "N -1.22 2.20 0.17", "B 1.25 -3.66 -0.07", "B 0.00 -1.65 -0.80", "N 1.24 -2.25 -0.35", "B 1.08 0.83 -0.21", "N 2.35 0.01 -0.29", "B 0.00 2.95 0.25", "N 1.22 2.20 0.17", "N 0.00 4.38 0.33", "B 2.43 -1.46 -0.28", "B 3.66 0.72 -0.18", "B 2.48 2.90 0.14", "N 3.71 2.16 -0.03", "N -4.94 0.01 -0.19", "N -3.71 -2.15 -0.13", "B -3.66 0.72 -0.18", "N -2.35 0.01 -0.29", "N -3.71 2.16 -0.04", "B -1.25 -3.66 -0.07", "N 0.00 -4.38 -0.01", "B -2.43 -1.46 -0.28", "N -1.24 -2.25 -0.34"], "top_of_the_path": ["Al -0.74 0.19 -0.93", "B -0.99 1.98 -2.17", "B -2.52 2.94 -0.39", "N -1.18 2.41 -0.89", "B 1.24 -3.66 -0.11", "B -0.08 -1.72 -0.78", "N 1.22 -2.25 -0.44", "B 1.18 0.78 -0.17", "N 2.42 0.01 -0.14", "B 0.09 3.01 -0.30", "N 1.27 2.23 -0.15", "N 0.02 4.38 0.02", "B 2.43 -1.46 -0.25", "B 3.70 0.70 -0.02", "B 2.52 2.91 0.08", "N 3.74 2.15 0.10", "N -4.97 -0.03 -0.06", "N -3.76 -2.21 0.11", "B -3.69 0.65 -0.24", "N -2.48 -0.11 -0.33", "N -3.70 2.14 -0.29", "B -1.26 -3.69 0.07", "N 0.00 -4.39 0.05", "B -2.52 -1.52 -0.15", "N -1.28 -2.30 -0.22"]}, "run_times": ["relaxation with r²SCAN+rVV10 in our DFT code (2 atoms): 4 s on 8 vCPUs (AMD EPYC).", "starting structures, relaxed by the learned potential PET-MAD-S 1.6 (71 atoms): 65 s on 4 vCPUs (AMD EPYC).", "r²SCAN+rVV10 relaxations in our DFT code, with searches for lower electronic states, 24 runs (71 to 72 atoms): 63 to 277 s each on 16 vCPUs (AMD EPYC).", "a search for resting places and paths, by the learned potential PET-MAD-S 1.6 (72 atoms): 1,392 s on 8 vCPUs (AMD EPYC).", "r²SCAN+rVV10 climbing elastic band in our DFT code, with a search for lower electronic states at its top, 2 runs (72 atoms): 1,130 to 1,435 s each on 16 vCPUs (AMD EPYC).", "single points in our DFT code, with searches for lower electronic states, by r²SCAN+rVV10, rev-vdW-DF2, RPBE, 5 runs (1 to 72 atoms): 79 to 500 s each on 16 vCPUs (AMD EPYC, Intel Xeon).", "HSE06+rVV10 single point in our DFT code, started from r²SCAN+rVV10's, with searches for lower electronic states, 5 runs (1 to 72 atoms): 18 to 45 s each on one H200.", "single points in our DFT code, with searches for lower electronic states, by r²SCAN+rVV10 (71 atoms): 103 s on 16 vCPUs (AMD EPYC).", "r²SCAN+rVV10 relaxation of the solid metal in our DFT code (1 atoms): 8 s on 8 vCPUs (AMD EPYC)."]}